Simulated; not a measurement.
{"formula": "La4Zn2In", "space_group": "R-3m", "property": "altermagnetism and spin splitting", "method": {"name": "r²SCAN", "program": "dft", "known_error": "Its classing of a given order agreed with a second analysis for all 137 antiferromagnets in our tests, so it is as sure as the calculated order and structure."}, "notes": ["In the calculated order, spins are parallel out to 6.36 Å, and opposed in all of the La1–La1 pairs at 6.85 Å and in none at 8.28 Å. An element's sites are numbered as they come in the structure. The real crystal's pattern can be another."], "caution": "The crystal's structure or ground state is in some doubt; see the notes after the results.", "values": {"is_altermagnet": false, "largest_spin_moment_within_a_sphere_μB": 0.18}, "structure": {"cell": {"a": 5.307, "c": 25.651}, "sites": [["La", "6c", 0, 0, 0.1336], ["La", "6c", 0, 0, 0.3857], ["Zn", "6c", 0, 0, 0.2562], ["In", "3a", 0, 0, 0]], "relaxed_in": "r²SCAN", "starting_structure": "a calculated one from the Alexandria database"}, "ground_state": {"method": "r²SCAN", "program": "dft", "energy_above_hull_meV_per_atom": 95, "magnetic_order": "antiferromagnetic", "kind_of_order_is_decided_in_this_method": false}, "notes_on_the_results": {"notes": ["It isn't an altermagnet, since a translation takes one spin's atoms to the other's, which makes the two spins' bands the same at every k-point. None of the orders that were searched is one.", "The remaining notes are on the crystal's structure and ground state.", "The magnetic order is undecided, since the lowest states are too close to rank with confidence. DFT often gives a metal weak moments that the real one lacks, so this one's may not be real."]}}